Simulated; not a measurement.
{"formula": "Ti3FeCo4", "space_group": "P4/mmm", "property": "relaxed structure and formation energy", "method": {"name": "r²SCAN", "program": "dft", "known_error": "On magnetic metals in our tests, it missed measured formation enthalpies by 0.08 eV per atom and volumes by 2% on average. Its competing phases and elements may have used any of our builds. Put on one zero, their energies agreed within 0.13 meV per atom in nine of ten, but about one magnetic run in fifty ended in another state."}, "notes": ["A learned potential took the relaxation's first steps, and DFT finished it. No distortion of lower symmetry was looked for, except any that an order of spins or orbitals brings, so the crystal may be unstable against one.", "The hull is built from a list of measured and predicted phases of these elements, in the same method. Most of those were relaxed by a learned potential and then loosely by DFT, which in a few left the potential's cell as it was.", "In our tests the cohesive energies of 22 transition metals missed by 0.4 eV per atom on average, and a compound carries its elements' errors in proportion.", "The states at the Fermi level are averaged over about 0.1 eV.", "A label such as Ti1 counts that element's sites, in the structure's order.", "The formation energy is relative to ω-Ti (lower in r²SCAN than its usual form), ferromagnetic bcc Fe and ferromagnetic fcc Co (lower in r²SCAN than its usual form).", "Our list of phases has no other structure of this formula, so none was compared.", "r²SCAN puts the magnetic metals Cr, Fe and Co too low in energy beside many of their compounds, so one that has been made can seem unstable, most of all where that element is among its competing phases. In our tests, the formation energies of CoSb, Co₂P, Zr₂Co, HfCo₂, FeGe, FeSi and Cr₃Si lay about 0.1 to 0.2 eV per atom above measured ones, but those of Pt's alloys with Cr or Fe (CrPt₃, FePt, FePt₃ and Fe₃Pt) lay about as far below.", "r²SCAN can give a metal moments that are too large, or that the real one lacks, and can choose the wrong order."], "values": {"formation_energy_eV_per_atom": -0.352, "energy_above_hull_meV_per_atom": 9, "cohesive_energy_eV_per_atom": 5.05, "band_gap_eV": 0.0, "states_at_fermi_level_per_eV_per_atom": 0.46, "unenhanced_sommerfeld_coefficient_mJ_per_K2_per_mol_of_atoms": 1.07, "density_g_per_cm3": 7.02, "volume_Å3_per_atom": 12.87, "magnetic_order": "ferromagnetic", "kind_of_order_is_decided_in_this_method": true, "net_moment_μB_per_formula_unit": 7.41, "dimensions_of_bonding": 3, "is_polar": false, "nearest_neighbours_Å": {"Fe–Co": 2.5, "Ti–Co": 2.57}, "neighbours": {"Ti1": "8 Co at 2.58 Å and 6 Ti (4 at 2.96 and 2 at 3.01 Å)", "Ti2": "8 Co (4 at 2.57 and 4 at 2.58 Å), 1 Fe at 2.87 Å and 5 Ti (4 at 2.96 and 1 at 3.01 Å)", "Fe": "8 Co at 2.50 Å and 2 Ti at 2.87 Å", "Co1": "8 Ti (4 at 2.57 and 4 at 2.58 Å) and 6 Co (4 at 2.96, 1 at 3.01 and 1 at 3.02 Å)", "Co2": "4 Fe at 2.50 Å, 4 Ti at 2.58 Å and 6 Co (1 at 2.73, 4 at 2.96 and 1 at 3.01 Å)"}, "shortest_distances_of_other_pairs_Å": {"Fe–Fe": 2.96}, "lowest_mixture_of_other_formulas": [{"formula": "TiCo", "space_group": "Pm-3m", "share_of_atoms": 0.75, "formation_energy_eV_per_atom": -0.408, "structure_is_from": "the Materials Project"}, {"formula": "FeCo", "space_group": "Pm-3m", "share_of_atoms": 0.25, "formation_energy_eV_per_atom": -0.219, "structure_is_from": "the Materials Project"}], "energy_above_that_mixture_meV_per_atom": 9}, "structure": {"cell": {"a": 2.958, "c": 11.766}, "sites": [["Ti", "1a", 0, 0, 0], ["Ti", "2g", 0, 0, 0.2558], ["Fe", "1b", 0, 0, 0.5], ["Co", "2h", 0.5, 0.5, 0.1284], ["Co", "2h", 0.5, 0.5, 0.3841]], "relaxed_in": "r²SCAN", "before_relaxation": {"source": "a calculated one from the Alexandria database", "space_group": "P4/mmm", "cell": {"a": 2.966, "c": 11.645}, "sites": [["Ti", "1a", 0, 0, 0], ["Ti", "2g", 0, 0, 0.2568], ["Fe", "1b", 0, 0, 0.5], ["Co", "2h", 0.5, 0.5, 0.1296], ["Co", "2h", 0.5, 0.5, 0.3833]]}}, "run_times": {"relaxation_and_ground_state": ["The learned potential PET-OMat, first guess at the structure, which DFT may not use (8 atoms): 8 s on 4 vCPUs (Intel Xeon).", "r²SCAN single point, 9 runs (8 atoms): from 11 s (98 k-points, spin-polarised) to 35 s (864 k-points, spin-polarised) on 4 vCPUs (Intel Xeon), summing to 3.3 min.", "r²SCAN single point, 23 runs (spin-polarised): from 9 s (16 atoms, 242 k-points, light settings) to 82 s (16 atoms, 256 k-points, light settings) on 16 vCPUs, summing to 10 min.", "r²SCAN relaxation, 5 runs (spin-polarised): from 11 s (8 atoms, 392 k-points, 5 steps) to 72 s (16 atoms, 200 k-points, 6 steps) on 16 vCPUs, summing to 2.8 min.", "r²SCAN single point (8 atoms, 484 k-points, spin-polarised, light settings): 46 s on 4 vCPUs (Intel Xeon).", "r²SCAN single point with band energies (8 atoms, 1,152 k-points, bands at 207 k-points, spin-polarised): 12 s on 16 vCPUs (AMD EPYC).", "Together these used 3.8 vCPU-hours."]}}